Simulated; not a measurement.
{"material": "amorphous La₀.₅Ta₀.₅O₁.₇₁N₀.₁₉ on InAs", "family": "amorphous insulators on silicon, germanium and other cubic channels", "design": {"channel": "InAs", "host": "La", "guest": "Ta", "share": 0.5, "nitrogen": 0.1}, "what": "one periodic stack of amorphous La₀.₅Ta₀.₅O₁.₇₁N₀.₁₉ and InAs(001), with two interfaces", "formula": "In48La24Ta24As40N10O93", "method": "A stack is periodic, with two abrupt interfaces on InAs(001), and has no native oxide, interlayer, hydrogen or fixed charge. Both of the channel's faces end in In. The insulator has just enough extra anions to take the electrons of the faces' cut bonds. The insulator was melted and quenched between the faces by the learned potential PET-MAD, with every mass set to 25 u, under restraints that keep the channel whole, its back bonds free of anions, the anions apart and the film unpolarised. Then r²SCAN relaxed it for up to about eight steps at one k-point, with the channel's inner planes held, and lined up the two sides by the potentials at their atoms. The insulator's edges are medians over 6 cells of the glass alone, which PET-MAD quenched and r²SCAN relaxed. They are from PBE0 with 1/ε∞ of exact exchange, in one snapshot of PET-MAD's zero-point and 300 K vibrations. The channel's edges are HSE06's at r²SCAN's lattice, with the valence edge raised as spin–orbit coupling raises r²SCAN's. The code is our DFT code, but for the channel's lattice and spin–orbit shift and the glass's ε∞, which are VASP's.", "check_against_measurements": {"summary": "This method failed its check, against internal photoemission from one group on 12 channels and photoemission from seven groups on silicon. Between channels, a change in the insulator's conduction edge over the channel's valence edge was 0.68 eV off (root mean square), where 0.5 was allowed and predicting no change gives 0.70. A change of insulator was 0.69 eV off for electrons, against 0.64, and 0.87 for holes, against 0.92. Without silica, both were about twice as far off as predicting no change. Against internal photoemission, the conduction edges of insulators other than silica lay 0.5 eV too low on silicon, on average, and 0.5 eV too high on germanium. Barriers for holes were 0.7 eV too high on average, and Al₂O₃'s and HfO₂'s on silicon 0.9 to 2.3 eV too high. Nine of the alloy channels weren't compared, SiGe among them. The channel's gap, which the barrier for electrons subtracts, is unchecked, as are the density, the permittivity and the bonds.", "properties": {}}, "caveats": ["The potential feels no long-range field, and it sets where the ions near the interface end up, and so the interface's dipole. Melting eight pairs again in r²SCAN moved their mean barriers by up to 0.7 eV, and the standard errors leave that out.", "A stack has a gap if r²SCAN gives it over 0.3 eV at its one k-point. The others are averaged in, and the mean is unsound if they are the majority.", "By our own rule, a cell is partly crystallised if its cations' strongest Bragg peak is over half a perfect crystal's. Glassy ones have 0.15 to 0.4 of it, and some lie between.", "The hybrid's gaps of these glasses can miss those of real films by about 2 eV either way. Silica's is 9.9 eV against a measured 8.9 (Afanas'ev and Stesmans, 2000)."], "this_stack": {"electron_barrier_ev": 3.281, "hole_barrier_ev": 1.415, "r2scan_gap_at_one_k_point_ev": 1.165}, "mean_of_all_stacks": {"electron_barrier_ev": 3.13, "hole_barrier_ev": 1.565, "percent_with_a_gap": 100.0}, "partly_crystallised": false, "strongest_bragg_peak_of_the_cations": 0.15, "mean_atom_of_the_channel_faces": {"bonds_to_insulator_anions": 2.312, "bonds_to_insulator_cations": 0.125, "bonds_along_the_face": 0.0, "share_with_under_four_bonds": 0.062}, "largest_force_left_ev_angstrom": 0.31, "quench_ps": 13.8, "structure_from_learned_potential": {"lattice_angstrom": [[12.219, 0.0, 0.0], [0.0, 12.219, 0.0], [0.0, 0.0, 33.543]], "sites_fractional": [["In", 0.062, 0.0537, 0.4686], ["In", 0.2723, 0.2714, 0.453], ["In", 0.0502, 0.5228, 0.46], ["In", 0.2631, 0.753, 0.4534], ["In", 0.4669, 0.9543, 0.4449], ["In", 0.7754, 0.2972, 0.4481], ["In", 0.5, 0.4921, 0.4649], ["In", 0.7519, 0.7314, 0.4479], ["As", 0.1334, 0.3792, 0.4082], ["As", 0.3819, 0.1264, 0.4103], ["As", 0.1269, 0.8882, 0.4149], ["As", 0.3906, 0.625, 0.4107], ["As", 0.6158, 0.3832, 0.4087], ["As", 0.8967, 0.1365, 0.4166], ["As", 0.636, 0.8746, 0.4087], ["As", 0.9023, 0.6233, 0.4098], ["In", 0.0052, 0.2552, 0.3636], ["In", 0.249, 0.0002, 0.3642], ["In", 0.0101, 0.7611, 0.3643], ["In", 0.2587, 0.509, 0.3642], ["In", 0.5045, 0.2517, 0.3628], ["In", 0.7647, 0.0144, 0.3659], ["In", 0.5019, 0.7494, 0.3626], ["In", 0.7556, 0.5044, 0.3652], ["As", 0.125, 0.125, 0.3187], ["As", 0.375, 0.375, 0.3187], ["As", 0.125, 0.625, 0.3187], ["As", 0.375, 0.875, 0.3187], ["As", 0.625, 0.125, 0.3187], ["As", 0.875, 0.375, 0.3187], ["As", 0.625, 0.625, 0.3187], ["As", 0.875, 0.875, 0.3187], ["In", 0.0, 0.0, 0.2732], ["In", 0.25, 0.25, 0.2732], ["In", 0.0, 0.5, 0.2732], ["In", 0.25, 0.75, 0.2732], ["In", 0.5, 0.0, 0.2732], ["In", 0.75, 0.25, 0.2732], ["In", 0.5, 0.5, 0.2732], ["In", 0.75, 0.75, 0.2732], ["As", 0.125, 0.375, 0.2277], ["As", 0.375, 0.125, 0.2277], ["As", 0.125, 0.875, 0.2277], ["As", 0.375, 0.625, 0.2277], ["As", 0.625, 0.375, 0.2277], ["As", 0.875, 0.125, 0.2277], ["As", 0.625, 0.875, 0.2277], ["As", 0.875, 0.625, 0.2277], ["In", 0.0, 0.25, 0.1821], ["In", 0.25, 0.0, 0.1821], ["In", 0.0, 0.75, 0.1821], ["In", 0.25, 0.5, 0.1821], ["In", 0.5, 0.25, 0.1821], ["In", 0.75, 0.0, 0.1821], ["In", 0.5, 0.75, 0.1821], ["In", 0.75, 0.5, 0.1821], ["As", 0.125, 0.125, 0.1366], ["As", 0.375, 0.375, 0.1366], ["As", 0.125, 0.625, 0.1366], ["As", 0.375, 0.875, 0.1366], ["As", 0.625, 0.125, 0.1366], ["As", 0.875, 0.375, 0.1366], ["As", 0.625, 0.625, 0.1366], ["As", 0.875, 0.875, 0.1366], ["In", 0.9994, 0.9992, 0.0927], ["In", 0.2454, 0.2548, 0.0919], ["In", 0.0014, 0.5004, 0.0907], ["In", 0.2561, 0.7505, 0.0891], ["In", 0.5016, 0.9955, 0.0892], ["In", 0.7451, 0.2532, 0.0935], ["In", 0.4872, 0.5148, 0.0927], ["In", 0.7496, 0.7509, 0.091], ["As", 0.1231, 0.3768, 0.0429], ["As", 0.3764, 0.1347, 0.0458], ["As", 0.1333, 0.8883, 0.0472], ["As", 0.3864, 0.637, 0.0384], ["As", 0.6201, 0.3886, 0.0543], ["As", 0.861, 0.1174, 0.0501], ["As", 0.6346, 0.872, 0.0395], ["As", 0.8807, 0.6317, 0.0449], ["In", 0.9777, 0.2485, 0.008], ["In", 0.213, 0.0599, 0.005], ["In", 0.0185, 0.7521, 0.0037], ["In", 0.2582, 0.5002, 0.999], ["In", 0.4952, 0.279, 0.0074], ["In", 0.7855, 0.9772, 0.9971], ["In", 0.554, 0.7254, 0.9897], ["In", 0.7456, 0.5029, 0.0077], ["O", 0.0094, 0.4285, 0.8389], ["O", 0.0542, 0.6687, 0.5879], ["O", 0.0034, 0.2165, 0.8561], ["O", 0.0428, 0.1271, 0.6511], ["O", 0.6451, 0.9925, 0.6548], ["O", 0.4669, 0.186, 0.8959], ["O", 0.4153, 0.4995, 0.7722], ["O", 0.3253, 0.2986, 0.7378], ["O", 0.1268, 0.6269, 0.9843], ["O", 0.8418, 0.2419, 0.6441], ["Ta", 0.1217, 0.7347, 0.7365], ["Ta", 0.7435, 0.2924, 0.9449], ["O", 0.6808, 0.4603, 0.6707], ["O", 0.8473, 0.0582, 0.7058], ["Ta", 0.5564, 0.877, 0.8859], ["O", 0.0459, 0.6239, 0.7645], ["O", 0.7158, 0.3852, 0.6012], ["O", 0.6275, 0.4298, 0.5153], ["La", 0.4817, 0.6704, 0.5655], ["La", 0.0114, 0.8392, 0.5569], ["La", 0.9619, 0.6423, 0.8308], ["N", 0.0316, 0.0208, 0.898], ["O", 0.2173, 0.9356, 0.8512], ["O", 0.2745, 0.6047, 0.5666], ["O", 0.686, 0.6679, 0.6491], ["O", 0.7079, 0.4221, 0.923], ["O", 0.4956, 0.1242, 0.7149], ["O", 0.4704, 0.4698, 0.8758], ["Ta", 0.7117, 0.3108, 0.6592], ["O", 0.4159, 0.87, 0.8676], ["O", 0.5046, 0.6441, 0.6999], ["La", 0.615, 0.8136, 0.6843], ["Ta", 0.7426, 0.8242, 0.5397], ["O", 0.8362, 0.5536, 0.781], ["O", 0.1925, 0.9752, 0.672], ["La", 0.9977, 0.4107, 0.7624], ["O", 0.9173, 0.0503, 0.7792], ["O", 0.6092, 0.0238, 0.8686], ["O", 0.771, 0.1238, 0.5739], ["Ta", 0.4419, 0.5617, 0.6599], ["O", 0.6424, 0.8125, 0.8471], ["O", 0.0016, 0.9595, 0.6094], ["O", 0.5275, 0.5279, 0.6133], ["O", 0.7018, 0.212, 0.8929], ["O", 0.8515, 0.283, 0.7879], ["O", 0.8278, 0.3481, 0.9903], ["La", 0.0394, 0.947, 0.8235], ["Ta", 0.8253, 0.1613, 0.752], ["O", 0.346, 0.4043, 0.4798], ["O", 0.2253, 0.2989, 0.6557], ["La", 0.8391, 0.3296, 0.8536], ["N", 0.6131, 0.2208, 0.9656], ["N", 0.7998, 0.7061, 0.508], ["O", 0.0883, 0.8794, 0.7539], ["O", 0.1922, 0.1607, 0.4933], ["O", 0.2045, 0.1316, 0.5868], ["O", 0.2712, 0.3778, 0.5572], ["O", 0.3582, 0.8836, 0.4843], ["O", 0.2599, 0.7334, 0.8968], ["O", 0.1149, 0.9474, 0.5143], ["Ta", 0.2693, 0.5085, 0.5233], ["La", 0.5641, 0.1853, 0.8287], ["O", 0.8956, 0.2537, 0.9254], ["N", 0.4375, 0.4116, 0.6813], ["O", 0.7232, 0.1967, 0.4977], ["Ta", 0.0327, 0.1807, 0.9145], ["O", 0.5769, 0.5983, 0.8217], ["N", 0.8644, 0.5518, 0.629], ["O", 0.416, 0.5734, 0.5117], ["O", 0.3438, 0.8358, 0.7944], ["O", 0.904, 0.4403, 0.7038], ["O", 0.7024, 0.1008, 0.7801], ["O", 0.375, 0.3716, 0.9803], ["N", 0.8059, 0.9502, 0.5118], ["Ta", 0.2711, 0.7888, 0.8416], ["O", 0.2703, 0.7155, 0.7318], ["Ta", 0.2852, 0.2181, 0.7905], ["La", 0.5226, 0.3556, 0.7399], ["La", 0.0589, 0.0571, 0.7216], ["O", 0.6443, 0.5116, 0.7482], ["O", 0.9315, 0.905, 0.978], ["La", 0.0114, 0.3266, 0.6654], ["O", 0.6815, 0.5973, 0.5634], ["O", 0.0841, 0.7965, 0.9418], ["O", 0.2003, 0.9019, 0.5895], ["La", 0.2133, 0.7083, 0.6318], ["Ta", 0.1399, 0.0237, 0.6239], ["N", 0.0615, 0.1173, 0.9716], ["Ta", 0.1586, 0.6501, 0.9267], ["O", 0.0805, 0.7267, 0.6838], ["Ta", 0.1259, 0.3228, 0.8477], ["O", 0.2174, 0.0974, 0.7627], ["N", 0.5859, 0.2343, 0.6372], ["O", 0.0497, 0.6061, 0.8939], ["O", 0.5907, 0.8207, 0.5476], ["Ta", 0.3872, 0.4839, 0.8281], ["O", 0.7132, 0.2564, 0.7131], ["O", 0.6502, 0.5971, 0.4682], ["O", 0.6477, 0.595, 0.9695], ["O", 0.4084, 0.0796, 0.6355], ["O", 0.4929, 0.9887, 0.9309], ["O", 0.4545, 0.1913, 0.5538], ["La", 0.3648, 0.2575, 0.6051], ["La", 0.3751, 0.9817, 0.7487], ["O", 0.2222, 0.9786, 0.9493], ["O", 0.8273, 0.8328, 0.5855], ["Ta", 0.8216, 0.0994, 0.5229], ["La", 0.2816, 0.0073, 0.5346], ["La", 0.3442, 0.3519, 0.914], ["O", 0.7434, 0.7832, 0.7333], ["O", 0.7738, 0.531, 0.8546], ["La", 0.7506, 0.8947, 0.7879], ["N", 0.1555, 0.2727, 0.9092], ["O", 0.1375, 0.4306, 0.7132], ["La", 0.7991, 0.5889, 0.7091], ["La", 0.4482, 0.6915, 0.7661], ["O", 0.5147, 0.8616, 0.7379], ["O", 0.345, 0.6364, 0.829], ["O", 0.4149, 0.1063, 0.798], ["O", 0.2815, 0.5446, 0.664], ["O", 0.7139, 0.0209, 0.9444], ["Ta", 0.5963, 0.1052, 0.9231], ["Ta", 0.6922, 0.5127, 0.8019], ["O", 0.6561, 0.3663, 0.8138], ["O", 0.8844, 0.5223, 0.5432], ["O", 0.1292, 0.756, 0.8251], ["N", 0.1517, 0.3051, 0.792], ["O", 0.2529, 0.5244, 0.9357], ["Ta", 0.7068, 0.542, 0.6163], ["O", 0.4023, 0.7031, 0.6292], ["O", 0.2551, 0.4314, 0.8525], ["O", 0.8314, 0.4402, 0.4766], ["La", 0.6218, 0.2699, 0.5561], ["O", 0.0404, 0.4057, 0.5979], ["La", 0.624, 0.585, 0.8959], ["Ta", 0.9665, 0.5395, 0.5886], ["La", 0.8414, 0.0471, 0.6381], ["O", 0.2517, 0.1934, 0.8464], ["Ta", 0.2768, 0.3918, 0.6943], ["Ta", 0.5366, 0.102, 0.6626], ["Ta", 0.0621, 0.9545, 0.9467], ["La", 0.3207, 0.0428, 0.8919], ["O", 0.1892, 0.6207, 0.4847], ["O", 0.9679, 0.1466, 0.5178], ["O", 0.8974, 0.8245, 0.8212], ["O", 0.5661, 0.766, 0.9266], ["O", 0.1146, 0.443, 0.5109], ["O", 0.4155, 0.321, 0.8112], ["La", 0.1035, 0.283, 0.5459], ["O", 0.9733, 0.2273, 0.7271], ["Ta", 0.7442, 0.5359, 0.5097]]}, "structure_after_r2scan": {"lattice_angstrom": [[12.219, 0.0, 0.0], [0.0, 12.219, 0.0], [0.0, 0.0, 33.543]], "sites_fractional": [["In", 0.0525, 0.0444, 0.4686], ["In", 0.2637, 0.2624, 0.4527], ["In", 0.0219, 0.5086, 0.4629], ["In", 0.2529, 0.7428, 0.4534], ["In", 0.465, 0.9462, 0.4483], ["In", 0.7759, 0.3034, 0.4484], ["In", 0.5011, 0.4838, 0.4656], ["In", 0.7434, 0.7281, 0.4463], ["As", 0.125, 0.3778, 0.4091], ["As", 0.3816, 0.12, 0.4114], ["As", 0.1232, 0.8839, 0.4143], ["As", 0.3879, 0.6211, 0.4114], ["As", 0.6156, 0.3828, 0.4076], ["As", 0.8934, 0.1361, 0.4162], ["As", 0.6281, 0.8717, 0.4073], ["As", 0.897, 0.6227, 0.4086], ["In", 0.0042, 0.2534, 0.3638], ["In", 0.248, 0.998, 0.3652], ["In", 0.0083, 0.7592, 0.3642], ["In", 0.2544, 0.5052, 0.3659], ["In", 0.5021, 0.2479, 0.3638], ["In", 0.762, 0.0131, 0.3671], ["In", 0.4964, 0.7456, 0.3629], ["In", 0.7543, 0.5043, 0.365], ["As", 0.125, 0.125, 0.3187], ["As", 0.375, 0.375, 0.3187], ["As", 0.125, 0.625, 0.3187], ["As", 0.375, 0.875, 0.3187], ["As", 0.625, 0.125, 0.3187], ["As", 0.875, 0.375, 0.3187], ["As", 0.625, 0.625, 0.3187], ["As", 0.875, 0.875, 0.3187], ["In", 0.0, 0.0, 0.2732], ["In", 0.25, 0.25, 0.2732], ["In", 0.0, 0.5, 0.2732], ["In", 0.25, 0.75, 0.2732], ["In", 0.5, 0.0, 0.2732], ["In", 0.75, 0.25, 0.2732], ["In", 0.5, 0.5, 0.2732], ["In", 0.75, 0.75, 0.2732], ["As", 0.125, 0.375, 0.2277], ["As", 0.375, 0.125, 0.2277], ["As", 0.125, 0.875, 0.2277], ["As", 0.375, 0.625, 0.2277], ["As", 0.625, 0.375, 0.2277], ["As", 0.875, 0.125, 0.2277], ["As", 0.625, 0.875, 0.2277], ["As", 0.875, 0.625, 0.2277], ["In", 0.0, 0.25, 0.1821], ["In", 0.25, 0.0, 0.1821], ["In", 0.0, 0.75, 0.1821], ["In", 0.25, 0.5, 0.1821], ["In", 0.5, 0.25, 0.1821], ["In", 0.75, 0.0, 0.1821], ["In", 0.5, 0.75, 0.1821], ["In", 0.75, 0.5, 0.1821], ["As", 0.125, 0.125, 0.1366], ["As", 0.375, 0.375, 0.1366], ["As", 0.125, 0.625, 0.1366], ["As", 0.375, 0.875, 0.1366], ["As", 0.625, 0.125, 0.1366], ["As", 0.875, 0.375, 0.1366], ["As", 0.625, 0.625, 0.1366], ["As", 0.875, 0.875, 0.1366], ["In", 0.9974, 0.0003, 0.0922], ["In", 0.2449, 0.2541, 0.0909], ["In", 0.0001, 0.4996, 0.0901], ["In", 0.2545, 0.7513, 0.089], ["In", 0.4998, 0.996, 0.0886], ["In", 0.7438, 0.2541, 0.0931], ["In", 0.4869, 0.5147, 0.092], ["In", 0.7477, 0.7513, 0.0904], ["As", 0.1149, 0.3699, 0.0426], ["As", 0.3708, 0.1304, 0.0442], ["As", 0.1297, 0.8865, 0.0473], ["As", 0.3799, 0.6338, 0.0385], ["As", 0.6186, 0.3873, 0.0535], ["As", 0.8549, 0.115, 0.0503], ["As", 0.627, 0.8688, 0.0399], ["As", 0.8734, 0.6254, 0.0447], ["In", 0.9677, 0.2434, 0.0056], ["In", 0.204, 0.0565, 0.0036], ["In", 0.0112, 0.7482, 0.0052], ["In", 0.2484, 0.4959, 0.0001], ["In", 0.4895, 0.2792, 0.0075], ["In", 0.7741, 0.9768, 0.9972], ["In", 0.5444, 0.7193, 0.9907], ["In", 0.7415, 0.4966, 0.0041], ["O", 0.0041, 0.4061, 0.8377], ["O", 0.047, 0.6629, 0.5973], ["O", 0.9961, 0.1952, 0.8543], ["O", 0.0395, 0.1092, 0.6522], ["O", 0.6333, 0.9594, 0.6435], ["O", 0.4505, 0.1797, 0.8956], ["O", 0.4074, 0.4883, 0.7722], ["O", 0.3204, 0.2932, 0.7332], ["O", 0.1201, 0.6229, 0.9865], ["O", 0.826, 0.2225, 0.6399], ["Ta", 0.103, 0.7235, 0.7432], ["Ta", 0.7318, 0.2882, 0.9419], ["O", 0.6665, 0.441, 0.6709], ["O", 0.8271, 0.0395, 0.702], ["Ta", 0.535, 0.8708, 0.8885], ["O", 0.0378, 0.5981, 0.7668], ["O", 0.6928, 0.3735, 0.6012], ["O", 0.6348, 0.4218, 0.5111], ["La", 0.4568, 0.6694, 0.5641], ["La", 0.009, 0.8189, 0.556], ["La", 0.9485, 0.6197, 0.8311], ["N", 0.0124, 0.0073, 0.8994], ["O", 0.1956, 0.9181, 0.851], ["O", 0.2655, 0.5931, 0.5615], ["O", 0.6735, 0.6539, 0.6527], ["O", 0.6976, 0.4221, 0.9235], ["O", 0.4768, 0.0566, 0.7021], ["O", 0.4602, 0.4582, 0.8739], ["Ta", 0.6967, 0.2903, 0.6572], ["O", 0.3963, 0.8616, 0.8685], ["O", 0.4798, 0.6453, 0.7], ["La", 0.6125, 0.802, 0.6892], ["Ta", 0.7275, 0.8288, 0.5347], ["O", 0.8314, 0.5268, 0.7795], ["O", 0.1759, 0.9356, 0.6679], ["La", 0.9864, 0.3893, 0.76], ["O", 0.9035, 0.0316, 0.7769], ["O", 0.5929, 0.0153, 0.8693], ["O", 0.7518, 0.1059, 0.5685], ["Ta", 0.4193, 0.5661, 0.6585], ["O", 0.6233, 0.7965, 0.8529], ["O", 0.9926, 0.9494, 0.6058], ["O", 0.5123, 0.5353, 0.6125], ["O", 0.69, 0.2073, 0.8912], ["O", 0.8378, 0.2599, 0.7864], ["O", 0.8208, 0.341, 0.9877], ["La", 0.0109, 0.9281, 0.8251], ["Ta", 0.8107, 0.1388, 0.7494], ["O", 0.3432, 0.3957, 0.4769], ["O", 0.2162, 0.2919, 0.6506], ["La", 0.8333, 0.3145, 0.8504], ["N", 0.5997, 0.2226, 0.9634], ["N", 0.7916, 0.7072, 0.5066], ["O", 0.072, 0.8709, 0.7583], ["O", 0.1814, 0.151, 0.4917], ["O", 0.1898, 0.12, 0.5849], ["O", 0.2615, 0.3652, 0.5543], ["O", 0.3505, 0.8725, 0.4844], ["O", 0.2424, 0.7172, 0.8964], ["O", 0.1031, 0.9307, 0.5117], ["Ta", 0.2606, 0.4961, 0.5198], ["La", 0.5537, 0.1774, 0.8261], ["O", 0.8876, 0.2485, 0.9226], ["N", 0.4221, 0.4113, 0.6757], ["O", 0.7181, 0.1986, 0.4944], ["Ta", 0.0221, 0.1678, 0.9128], ["O", 0.5737, 0.5937, 0.821], ["N", 0.8464, 0.539, 0.6268], ["O", 0.411, 0.5635, 0.51], ["O", 0.3318, 0.8158, 0.7949], ["O", 0.893, 0.4187, 0.7008], ["O", 0.6868, 0.0817, 0.7788], ["O", 0.3661, 0.3701, 0.9815], ["N", 0.765, 0.949, 0.4994], ["Ta", 0.2541, 0.7745, 0.8414], ["O", 0.2471, 0.7191, 0.7265], ["Ta", 0.2817, 0.2061, 0.7833], ["La", 0.5173, 0.3654, 0.7336], ["La", 0.0472, 0.0373, 0.7212], ["O", 0.6332, 0.5183, 0.7472], ["O", 0.9198, 0.9, 0.9804], ["La", 0.9988, 0.3049, 0.6629], ["O", 0.6775, 0.5832, 0.5631], ["O", 0.069, 0.787, 0.9431], ["O", 0.1896, 0.8887, 0.5866], ["La", 0.1898, 0.727, 0.6466], ["Ta", 0.1286, 0.0083, 0.622], ["N", 0.0505, 0.111, 0.9716], ["Ta", 0.1417, 0.6389, 0.9276], ["O", 0.0413, 0.7177, 0.6931], ["Ta", 0.1217, 0.2982, 0.8441], ["O", 0.2205, 0.0874, 0.7527], ["N", 0.5714, 0.2095, 0.6362], ["O", 0.0295, 0.5944, 0.8966], ["O", 0.5779, 0.8123, 0.5443], ["Ta", 0.3724, 0.4668, 0.8277], ["O", 0.6993, 0.2392, 0.7113], ["O", 0.6493, 0.5919, 0.4681], ["O", 0.6439, 0.5959, 0.9693], ["O", 0.3969, 0.052, 0.619], ["O", 0.479, 0.9847, 0.9321], ["O", 0.4449, 0.1909, 0.5483], ["La", 0.3566, 0.2483, 0.602], ["La", 0.3699, 0.9584, 0.7493], ["O", 0.2099, 0.9706, 0.949], ["O", 0.8187, 0.8503, 0.5785], ["Ta", 0.8051, 0.0884, 0.5178], ["La", 0.2707, 0.9968, 0.5348], ["La", 0.3333, 0.3442, 0.9151], ["O", 0.7463, 0.765, 0.7329], ["O", 0.7652, 0.5233, 0.8531], ["La", 0.72, 0.8725, 0.7884], ["N", 0.1551, 0.245, 0.9062], ["O", 0.1213, 0.4096, 0.7097], ["La", 0.8013, 0.5762, 0.7069], ["La", 0.4456, 0.6756, 0.7697], ["O", 0.5356, 0.845, 0.7513], ["O", 0.3306, 0.6187, 0.8296], ["O", 0.4119, 0.0956, 0.7923], ["O", 0.2605, 0.5424, 0.6657], ["O", 0.7014, 0.0243, 0.9454], ["Ta", 0.5797, 0.1015, 0.9223], ["Ta", 0.6853, 0.5023, 0.8004], ["O", 0.6449, 0.3569, 0.8098], ["O", 0.8922, 0.5413, 0.5414], ["O", 0.1177, 0.7364, 0.8205], ["N", 0.1459, 0.2893, 0.7883], ["O", 0.2343, 0.5118, 0.9368], ["Ta", 0.688, 0.5295, 0.6177], ["O", 0.3751, 0.7011, 0.6282], ["O", 0.243, 0.4108, 0.8527], ["O", 0.8446, 0.4412, 0.4777], ["La", 0.6126, 0.2605, 0.5525], ["O", 0.0234, 0.3933, 0.5963], ["La", 0.6155, 0.5861, 0.8932], ["Ta", 0.9601, 0.5341, 0.5905], ["La", 0.8251, 0.0262, 0.6334], ["O", 0.2409, 0.1701, 0.8393], ["Ta", 0.2626, 0.3853, 0.6901], ["Ta", 0.5205, 0.0646, 0.65], ["Ta", 0.049, 0.9454, 0.9479], ["La", 0.2981, 0.0378, 0.8892], ["O", 0.175, 0.6094, 0.4825], ["O", 0.956, 0.1255, 0.5167], ["O", 0.8766, 0.8006, 0.8225], ["O", 0.5438, 0.7592, 0.9291], ["O", 0.1067, 0.4277, 0.5084], ["O", 0.4035, 0.3063, 0.8088], ["La", 0.093, 0.2715, 0.5454], ["O", 0.9572, 0.2048, 0.7253], ["Ta", 0.7434, 0.5382, 0.5113]]}, "definitions": "The barrier for holes is the channel's valence edge less the insulator's, and that for electrons is the insulator's conduction edge less the channel's. By our own rule, the glass's valence edge passes over one filled level for every 20 anions, which in oxides usually puts it 0.2 to 0.7 eV under the highest, and with nitrogen can put it further. Its conduction edge passes over up to as many empty levels that are spread over fewer than ten atoms.", "run_times": ["r²SCAN and HSE06 on the channel's crystal in our DFT code (8 atoms): 52 s on 16 vCPUs (AMD EPYC).", "melt, quench and vibrations of the glass with PET-MAD, 6 runs (93 atoms): 976 to 1,586 s each on 4 vCPUs (Intel Xeon).", "r²SCAN relaxation of the glass in our DFT code, 6 runs (93 atoms): 315 to 918 s each on 16 vCPUs (Intel Xeon).", "levels of the glass in our DFT code, once with HSE06 and twice with dielectric-dependent PBE0, 6 runs (93 atoms): 209 to 682 s each on 16 vCPUs (AMD EPYC, Intel Xeon).", "melt and quench of the insulator on the channel with PET-MAD, 10 runs (239 atoms): 629 to 1,453 s each on 16 vCPUs (AMD EPYC, Intel Xeon).", "r²SCAN relaxation of the stack in our DFT code, 10 runs (239 atoms): 342 to 2,094 s each on 16 vCPUs (AMD EPYC, Intel Xeon)."]}